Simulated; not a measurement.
{"formula": "NH4LiBeF4", "space_group": "Pna2_1", "property": "dielectric response", "method": {"name": "r²SCAN perturbation theory, at 0 K", "program": "dft"}, "notes": ["Harmonic stretches of bonds to H lie several per cent above the real ones.", "Any group that turns in the real crystal, and would add to the static permittivity, is held here in one orientation.", "The indices and the reflectance, at normal incidence, hold well below the gap and above the vibrations, and the polarisability is by Clausius and Mossotti's relation. A single permittivity is a mean over directions, and the single index and the reflectance follow from the mean electronic permittivity. The principal indices are listed lowest first, and the birefringence is their spread.", "Tensors have x along a and y in the plane of a and b, and a Born tensor is that of the atom at its site's listed position, with a row for each direction of the field. An element's sites are numbered in the structure's order.", "The listed frequencies are harmonic, at Γ and transverse, with each degenerate set given once. Stability away from Γ wasn't calculated.", "The static permittivity is for a cell that keeps its shape, so it leaves out any part from a piezoelectric strain.", "The remaining notes are on the crystal's structure and ground state.", "The gap in r²SCAN is typically 20 to 30% too narrow, by our tests."], "structure": {"cell": {"a": 8.693, "b": 8.954, "c": 5.108}, "sites": [["Li", "4a", 0.1906, 0.0856, 0], ["Be", "4a", 0.201, 0.9148, 0.5002], ["N", "4a", 0.0029, 0.7338, 0.0108], ["H", "4a", 0.002, 0.2321, 0.3202], ["H", "4a", 0.0103, 0.8254, 0.1298], ["H", "4a", 0.0953, 0.3245, 0.559], ["H", "4a", 0.0988, 0.6681, 0.0414], ["F", "4a", 0.0218, 0.909, 0.4978], ["F", "4a", 0.2395, 0.2698, 0.1224], ["F", "4a", 0.2421, 0.4322, 0.7123], ["F", "4a", 0.2454, 0.5529, 0.1609]], "relaxed_in": "r²SCAN", "starting_structure": "a calculated one from the Materials Cloud three-dimensional crystals database, as copied in the data set Massive Atomic Diversity"}, "values": {"static_permittivity": 5.65, "electronic_permittivity": 1.86, "ionic_permittivity": 3.79, "refractive_index": 1.36, "principal_refractive_indices": [1.36, 1.365, 1.368], "birefringence": 0.007, "reflectance_below_the_gap": 0.024, "electronic_polarisability_Å3_per_formula_unit": 5.29, "static_permittivity_tensor": [[5.75, 0, 0], [0, 5.44, 0], [0, 0, 5.77]], "electronic_permittivity_tensor": [[1.87, 0, 0], [0, 1.85, 0], [0, 0, 1.86]], "born_charges_e": [{"site": "Li", "mean": 1.01, "tensor": [[0.97, 0, 0], [0, 1.03, 0], [0, 0, 1.03]]}, {"site": "Be", "mean": 1.75, "tensor": [[1.71, 0, 0.01], [0, 1.78, 0.07], [0, -0.04, 1.76]]}, {"site": "N", "mean": -0.57, "tensor": [[-0.65, 0, 0], [0.02, -0.54, 0.06], [0.01, 0.06, -0.51]]}, {"site": "H1", "mean": 0.42, "tensor": [[0.36, 0.03, 0], [0.03, 0.33, 0.14], [-0.01, 0.15, 0.56]]}, {"site": "H2", "mean": 0.43, "tensor": [[0.34, 0.02, 0.04], [0.01, 0.44, 0.15], [0.03, 0.16, 0.51]]}, {"site": "H3", "mean": 0.49, "tensor": [[0.66, 0.26, 0.17], [0.26, 0.43, 0.11], [0.18, 0.13, 0.37]]}, {"site": "H4", "mean": 0.5, "tensor": [[0.68, -0.31, 0.13], [-0.33, 0.52, -0.11], [0.11, -0.08, 0.3]]}, {"site": "F1", "mean": -1.03, "tensor": [[-1.29, -0.02, 0], [-0.02, -0.83, -0.04], [0.01, 0.03, -0.99]]}, {"site": "F2", "mean": -0.96, "tensor": [[-0.86, -0.19, 0.06], [-0.19, -1.15, 0.11], [0.07, 0.14, -0.88]]}, {"site": "F3", "mean": -1.01, "tensor": [[-0.96, -0.13, -0.21], [-0.12, -0.88, -0.02], [-0.18, 0.02, -1.2]]}, {"site": "F4", "mean": -1.02, "tensor": [[-0.95, 0.24, -0.05], [0.25, -1.14, -0.14], [-0.02, -0.14, -0.95]]}], "infrared_active_frequencies_cm-1": [59, 60, 80, 86, 99, 103, 109, 111, 118, 122, 123, 139, 140, 145, 154, 157, 160, 162, 184, 188, 197, 210, 211, 226, 246, 247, 256, 257, 263, 275, 279, 281, 298, 312, 333, 334, 336, 340, 350, 368, 368, 381, 392, 395, 396, 401, 424, 429, 449, 459, 501, 506, 509, 517, 519, 532, 537, 579, 597, 627, 786, 786, 787, 801, 810, 811, 842, 843, 898, 1445, 1451, 1462, 1476, 1486, 1489, 1497, 1505, 1506, 1724, 1724, 1725, 1741, 1742, 1748, 3227, 3230, 3238, 3270, 3282, 3294, 3406, 3406, 3413, 3441, 3442, 3443], "permittivity_that_each_adds": [0.04, 0.13, 0.12, 0.0, 0.0, 0.21, 0.09, 0.0, 0.0, 0.0, 0.01, 0.13, 0.15, 0.11, 0.01, 0.0, 0.03, 0.69, 0.47, 0.06, 0.0, 0.31, 0.04, 0.01, 0.13, 0.01, 0.03, 0.0, 0.0, 0.0, 0.0, 0.0, 0.0, 0.0, 0.1, 0.0, 0.0, 0.0, 0.0, 0.01, 0.05, 0.06, 0.0, 0.0, 0.0, 0.01, 0.0, 0.0, 0.0, 0.08, 0.0, 0.02, 0.1, 0.0, 0.01, 0.01, 0.07, 0.0, 0.0, 0.0, 0.11, 0.02, 0.09, 0.0, 0.03, 0.01, 0.02, 0.06, 0.0, 0.0, 0.01, 0.0, 0.01, 0.0, 0.0, 0.01, 0.0, 0.0, 0.0, 0.0, 0.0, 0.0, 0.0, 0.0, 0.0, 0.0, 0.01, 0.0, 0.01, 0.0, 0.0, 0.01, 0.0, 0.01, 0.0, 0.0], "other_optical_frequencies_cm-1": [45, 67, 110, 122, 139, 156, 179, 211, 219, 248, 264, 284, 315, 349, 367, 371, 416, 473, 512, 536, 623, 795, 831, 889, 1460, 1486, 1495, 1726, 1745, 3246, 3277, 3424, 3441], "highest_polar_longitudinal_frequency_cm-1": 3462}, "ground_state": {"method": "r²SCAN", "program": "dft", "energy_above_hull_meV_per_atom": 0, "magnetic_order": "none"}, "notes_on_the_results": {"notes": ["Of the 3.79 that the ions add to the mean permittivity, 0.69 comes from the vibration at 162 cm⁻¹ (kinetic energy 58% N, 23% H and 17% F), 0.47 from that at 184 cm⁻¹ (49% N, 34% F and 16% H) and 0.31 from that at 210 cm⁻¹ (53% F, 26% H and 20% N). The lowest vibration that adds 0.1 or more is at 60 cm⁻¹ (90% F), and adds 0.13. The polar vibrations' mean frequency, weighted by what each adds and taken over inverse squares, is 152 cm⁻¹. That leaves out those under 60 cm⁻¹, which together add only 0.04.", "The lowest optical vibration's kinetic energy is 92% F, and the highest one's 92% H."], "on_the_method": {"known_error": "In our tests against measurements, in r²SCAN, electronic permittivities of main-group and closed-shell compounds were typically 4% too high (65 crystals), and static ones under 20 were 4% off (85, mostly measured at room temperature), but no tested crystal was molecular or hydrogen-bonded."}}, "run_times": {"this_property": ["r²SCAN DFPT Γ-point phonons, permittivity and Born charges with their ground state (44 atoms, 24 k-points, further k-points of its own for the field's response): 96 s on 16 vCPUs (AMD EPYC)."]}}